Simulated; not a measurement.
{"formula": "Li2CdI4", "space_group": "I-4", "property": "lattice thermal conductivity", "of": {"temperature_K": 600}, "method": {"name": "the phonons' Boltzmann equation with three-phonon, four-phonon and isotope scattering, and wave-like tunnelling between branches, on forces from r²SCAN+rVV10", "program": "The DFT code, phono3py 4.13 and FourPhonon 1.3, with our own scripts for the force constants", "known_error": "In our tests near 300 K, some in PBEsol, crystals that were too anharmonic for this method or had imaginary modes came out at 0.3 to 4 times the measured value."}, "notes": ["The crystal is taken as perfectly ordered, and any mixing of its elements on one kind of site, as in a solid solution, would usually lower the conductivity, and greatly if their masses differ widely.", "Wavevectors q are in the reciprocal axes of the conventional cell.", "The values leave out spin–orbit coupling.", "The remaining notes are on the crystal's structure and ground state.", "The gap of a halide in r²SCAN+rVV10 is typically 25 to 35% too narrow, by our tests.", "With spin–orbit coupling a gap in r²SCAN+rVV10 is usually too narrow, so it needn't be nearer the real one than the gap without."], "caution": "Some of these results are doubtful; see the notes after them.", "structure": {"cell": {"a": 6.277, "c": 12.663}, "sites": [["Li", "2a", 0, 0, 0], ["Li", "2c", 0, 0.5, 0.25], ["Cd", "2b", 0, 0, 0.5], ["I", "8g", 0.2365, 0.2555, 0.8683]], "relaxed_in": "r²SCAN+rVV10", "starting_structure": "a calculated one from the Open Quantum Materials Database"}, "values": {"conductivity_W_per_m_K": null}, "ground_state": {"method": "r²SCAN+rVV10", "program": "dft", "energy_above_hull_meV_per_atom": 18, "magnetic_order": "none"}, "notes_on_the_results": {"notes": ["The conductivity isn't settled, since in displacements as large as thermal motion's at 600 K the cubic forces are 42.8% of the harmonic ones, and we trust force constants of the lattice at rest only up to 30%. The fitted force constants give no imaginary phonon.", "Its phonons' widths are on average 11.4% of their frequencies, where we trust this perturbation theory only up to 8%. Without four-phonon scattering, whose calculated rates are unsure once they are so high, the mean width would be 4.3%. The solution itself came to 0.39 W/(m K), as a mean over directions. That and the figures below may be far off, and count as no values. In our tests, crystals that were too anharmonic mostly came out at 0.4 to 0.9 times their measured conductivities, but CuI at 4 times. The force constants were fitted to the forces in 206 randomly displaced supercells, with Born charges found by perturbation theory with r²SCAN.", "By direction, the solution came to 0.41 W/(m K) in the plane of a and b, and 0.35 along c.", "The heat capacity is 1.15 MJ/(m³ K). In displacements as large as classical thermal motion's, the cubic forces are 43% of the harmonic ones. The strongest bonds set that figure, which says little of a loosely held atom. Over all the modes, most of which carry little heat, the phonons' widths are on average 11.4% of their frequencies, and would be 4.3% without four-phonon scattering. Four-phonon collisions make 35% of the scattering of those that carry the heat.", "Half of the heat is carried by phonons below 22 cm⁻¹, and nine tenths below 45, in a spectrum that reaches 322 and whose widest gap runs from 154 to 259. Half is carried by free paths of over 6.8 nm, in modes that hold 1.8% of the heat capacity. Half is carried by phonons that are faster than 1.2 km/s, and half by those that live longer than 5.1 ps. These medians follow whichever modes still carry the heat, so more scattering can raise them.", "By frequency, in steps of 10 cm⁻¹ from zero, the shares of the heat are 10, 34, 31, 10, 7 and 3%, with 3% above 60. By branch, counted from the lowest at each wavevector, the first 6 carry 29, 31, 21, 3, 3 and 3%, and the other 15 together 10%.", "These are the 8 modes with the largest shares of the heat on this mesh of 1,210 wavevectors, each with its number of equivalent wavevectors, its frequency, speed and lifetime, and their joint share: branch 3 at q = (1/11, 0, 0), ×4, 10 cm⁻¹, 2.1 km/s, 18 ps, 2.8%; branch 3 at q = (1/11, 0, 1/5), ×8, 16 cm⁻¹, 2.2 km/s, 8.5 ps, 2.6%; branch 2 at q = (1/11, 0, 0), ×4, 7 cm⁻¹, 1.4 km/s, 30 ps, 2.2%; branch 2 at q = (1/11, 0, 1/5), ×8, 11 cm⁻¹, 1.6 km/s, 14 ps, 2.2%; branch 1 at q = (1/11, 0, 0), ×4, 6 cm⁻¹, 1.3 km/s, 28 ps, 1.8%; branch 3 at q = (1/11, 1/11, 1/5), ×8, 22 cm⁻¹, 2.3 km/s, 5.4 ps, 1.6%; branch 3 at q = (1/11, 1/11, 0), ×4, 16 cm⁻¹, 2.3 km/s, 9.0 ps, 1.4%; branch 3 at q = (0, 0, 1/5), ×2, 11 cm⁻¹, 2.0 km/s, 16 ps, 1.4%. The modes nearest Γ also stand for the longer waves that the mesh misses, so their shares, and those of the lowest frequencies, depend on the mesh. The four-phonon rates are sampled at random, so the lifetime and share of a mode that is scattered mostly that way can be far off.", "It would be 52% higher without four-phonon scattering, the same with one isotope of each element, and 1% lower by relaxation times, which treat every collision as resisting the flow. Tunnelling between modes gives 29% of it, or 0.11 W/(m K), which is left out of the shares of the heat above. Our own correction for the longest sound waves, which phono3py's mesh samples poorly, gives 7% of the conductivity. In grains of 100 nm, whose walls scatter every phonon, it is 0.36 W/(m K), or 92% as much. That includes 0.11 W/(m K) of tunnelling, which was calculated again with the walls' scattering added to the modes' widths. Of the heat in those grains, tunnelling aside, half is carried below 22 cm⁻¹ and nine tenths below 46, and the lowest three branches carry 79%. With tunnelling, the conductivity within such a grain is 0.38 W/(m K) along a, 0.38 along b and 0.32 along c. Tunnelling isn't calculated again for the mean values without four-phonon scattering and with one isotope of each element, but is held at 0.11 W/(m K).", "By the fitted force constants, the lowest optical mode at Γ is 39 cm⁻¹, moving the atoms mostly perpendicular to c, with 82% of its kinetic energy on I and 16% on Cd; and the lowest mode of the waves that double the cell, at q = (1/2, 1/2, 0), is 24 cm⁻¹, moving the atoms mostly perpendicular to c, with 65% of its kinetic energy on I and 33% on Cd. Under 40 cm⁻¹ the fit can be off by tens of cm⁻¹, and can hide a weak instability. A mode can be low because its atoms are heavy, so these shares needn't show which atom is held most loosely.", "At 600 K its phonons are strongly damped. Heat then also shifts their frequencies, which is left out, and can change the value by a third or more.", "A separate calculation of its harmonic spectrum, by frozen waves, found no imaginary mode at its own wavevectors."]}, "run_times": {"this_property": ["Drawing of randomly displaced supercells: 2 s on 4 vCPUs (AMD EPYC).", "r²SCAN+rVV10 single point, 36 runs: from 7 s (35 atoms, 4 k-points) to 23 s (35 atoms, 9 k-points) on 16 vCPUs (Intel Xeon), summing to 7.2 min.", "r²SCAN+rVV10 single point, 174 runs: from 10 s (21 atoms, 2 k-points) to 37 s (28 atoms, 4 k-points) on 4 vCPUs (Intel Xeon), summing to 61 min.", "r²SCAN DFPT permittivity and Born charges with their ground state (7 atoms, 36 k-points, further k-points of its own for the field's response): 38 s on 4 vCPUs (Intel Xeon).", "phono3py and FourPhonon, phonon Boltzmann transport with three-phonon scattering and randomly sampled four-phonon processes, after a fit of force constants to given forces (7 atoms, 1,210 three-phonon q-points): 3.9 min on 16 vCPUs (AMD EPYC).", "Together these used 7.1 vCPU-hours."]}}